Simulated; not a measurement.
{"material": "amorphous Sc₀.₆Al₀.₄O₁.₅ on AlGaAs₂", "family": "amorphous insulators on silicon, germanium and other cubic channels", "design": {"channel": "AlGaAs2", "host": "Sc", "guest": "Al", "share": 0.4, "nitrogen": 0}, "what": "one periodic stack of amorphous Sc₀.₆Al₀.₄O₁.₅ and AlGaAs₂(001), with two interfaces", "formula": "Al47Ga24Sc35As40O99", "method": "A stack is periodic, with two abrupt interfaces on AlGaAs₂(001), and has no native oxide, interlayer, hydrogen or fixed charge. Both of the channel's faces end in Al and Ga. The insulator has just enough extra anions to take the electrons of the faces' cut bonds. The channel is an unstrained, ordered cell of eight atoms, and not a random alloy. The insulator was melted and quenched between the faces by the learned potential PET-MAD, with every mass set to 25 u, under restraints that keep the channel whole, its back bonds free of anions, the anions apart and the film unpolarised. Then r²SCAN relaxed it for up to about eight steps at one k-point, with the channel's inner planes held, and lined up the two sides by the potentials at their atoms. The insulator's edges are medians over 6 cells of the glass alone, which PET-MAD quenched and r²SCAN relaxed. They are from PBE0 with 1/ε∞ of exact exchange, in one snapshot of PET-MAD's zero-point and 300 K vibrations. The channel's edges are HSE06's at r²SCAN's lattice, with the valence edge raised as spin–orbit coupling raises r²SCAN's. The code is our DFT code, but for the channel's lattice and spin–orbit shift and the glass's ε∞, which are VASP's.", "check_against_measurements": {"summary": "This method failed its check, against internal photoemission from one group on 12 channels and photoemission from seven groups on silicon. Between channels, a change in the insulator's conduction edge over the channel's valence edge was 0.68 eV off (root mean square), where 0.5 was allowed and predicting no change gives 0.70. A change of insulator was 0.69 eV off for electrons, against 0.64, and 0.87 for holes, against 0.92. Without silica, both were about twice as far off as predicting no change. Against internal photoemission, the conduction edges of insulators other than silica lay 0.5 eV too low on silicon, on average, and 0.5 eV too high on germanium. Barriers for holes were 0.7 eV too high on average, and Al₂O₃'s and HfO₂'s on silicon 0.9 to 2.3 eV too high. Nine of the alloy channels weren't compared, SiGe among them. The channel's gap, which the barrier for electrons subtracts, is unchecked, as are the density, the permittivity and the bonds.", "properties": {}}, "caveats": ["The potential feels no long-range field, and it sets where the ions near the interface end up, and so the interface's dipole. Melting eight pairs again in r²SCAN moved their mean barriers by up to 0.7 eV, and the standard errors leave that out.", "A stack has a gap if r²SCAN gives it over 0.3 eV at its one k-point. The others are averaged in, and the mean is unsound if they are the majority.", "By our own rule, a cell is partly crystallised if its cations' strongest Bragg peak is over half a perfect crystal's. Glassy ones have 0.15 to 0.4 of it, and some lie between.", "The hybrid's gaps of these glasses can miss those of real films by about 2 eV either way. Silica's is 9.9 eV against a measured 8.9 (Afanas'ev and Stesmans, 2000)."], "this_stack": {"electron_barrier_ev": 2.003, "hole_barrier_ev": 2.713, "r2scan_gap_at_one_k_point_ev": 1.751}, "mean_of_all_stacks": {"electron_barrier_ev": 1.569, "hole_barrier_ev": 3.147, "percent_with_a_gap": 100.0}, "partly_crystallised": false, "strongest_bragg_peak_of_the_cations": 0.225, "mean_atom_of_the_channel_faces": {"bonds_to_insulator_anions": 2.0, "bonds_to_insulator_cations": 0.25, "bonds_along_the_face": 0.0, "share_with_under_four_bonds": 0.062}, "largest_force_left_ev_angstrom": 0.058, "quench_ps": 13.8, "structure_from_learned_potential": {"lattice_angstrom": [[11.347, 0.0, 0.0], [0.0, 11.347, 0.0], [0.0, 0.0, 31.519]], "sites_fractional": [["Al", 0.0173, 0.0323, 0.456], ["Ga", 0.2418, 0.2322, 0.4519], ["Al", 0.9882, 0.4784, 0.4487], ["Ga", 0.2751, 0.7955, 0.4557], ["Al", 0.5091, 0.9935, 0.4683], ["Ga", 0.7839, 0.2724, 0.4466], ["Al", 0.5136, 0.5353, 0.4512], ["Ga", 0.726, 0.7328, 0.4496], ["As", 0.1383, 0.3805, 0.406], ["As", 0.3811, 0.1161, 0.4096], ["As", 0.115, 0.8789, 0.4113], ["As", 0.3713, 0.6407, 0.4075], ["As", 0.6235, 0.3808, 0.4099], ["As", 0.8808, 0.1235, 0.4034], ["As", 0.6238, 0.8854, 0.4097], ["As", 0.8705, 0.6183, 0.405], ["Al", 0.0071, 0.2547, 0.361], ["Ga", 0.2545, 0.0082, 0.3614], ["Al", 0.9967, 0.7487, 0.3613], ["Ga", 0.2545, 0.5067, 0.3609], ["Al", 0.4957, 0.2478, 0.3635], ["Ga", 0.7491, 0.9997, 0.3613], ["Al", 0.5036, 0.7576, 0.3621], ["Ga", 0.7462, 0.4961, 0.3594], ["As", 0.1246, 0.125, 0.315], ["As", 0.3754, 0.375, 0.315], ["As", 0.1246, 0.625, 0.315], ["As", 0.3754, 0.875, 0.315], ["As", 0.6246, 0.125, 0.315], ["As", 0.8754, 0.375, 0.315], ["As", 0.6246, 0.625, 0.315], ["As", 0.8754, 0.875, 0.315], ["Al", 0.0, 0.0, 0.27], ["Ga", 0.25, 0.25, 0.27], ["Al", 0.0, 0.5, 0.27], ["Ga", 0.25, 0.75, 0.27], ["Al", 0.5, 0.0, 0.27], ["Ga", 0.75, 0.25, 0.27], ["Al", 0.5, 0.5, 0.27], ["Ga", 0.75, 0.75, 0.27], ["As", 0.1246, 0.375, 0.225], ["As", 0.3754, 0.125, 0.225], ["As", 0.1246, 0.875, 0.225], ["As", 0.3754, 0.625, 0.225], ["As", 0.6246, 0.375, 0.225], ["As", 0.8754, 0.125, 0.225], ["As", 0.6246, 0.875, 0.225], ["As", 0.8754, 0.625, 0.225], ["Al", 0.0, 0.25, 0.18], ["Ga", 0.25, 0.0, 0.18], ["Al", 0.0, 0.75, 0.18], ["Ga", 0.25, 0.5, 0.18], ["Al", 0.5, 0.25, 0.18], ["Ga", 0.75, 0.0, 0.18], ["Al", 0.5, 0.75, 0.18], ["Ga", 0.75, 0.5, 0.18], ["As", 0.1246, 0.125, 0.135], ["As", 0.3754, 0.375, 0.135], ["As", 0.1246, 0.625, 0.135], ["As", 0.3754, 0.875, 0.135], ["As", 0.6246, 0.125, 0.135], ["As", 0.8754, 0.375, 0.135], ["As", 0.6246, 0.625, 0.135], ["As", 0.8754, 0.875, 0.135], ["Al", 0.0004, 0.9961, 0.089], ["Ga", 0.2546, 0.2455, 0.0913], ["Al", 0.0035, 0.4976, 0.0877], ["Ga", 0.2562, 0.7402, 0.0902], ["Al", 0.5062, 0.9942, 0.0884], ["Ga", 0.7571, 0.2467, 0.0912], ["Al", 0.4999, 0.5065, 0.0904], ["Ga", 0.7479, 0.7545, 0.0853], ["As", 0.1375, 0.3668, 0.0429], ["As", 0.3815, 0.1235, 0.0467], ["As", 0.1248, 0.857, 0.0475], ["As", 0.3871, 0.6301, 0.0405], ["As", 0.6251, 0.3741, 0.0498], ["As", 0.8871, 0.1334, 0.043], ["As", 0.6232, 0.8827, 0.0342], ["As", 0.8828, 0.628, 0.0394], ["Al", 0.061, 0.2078, 0.9979], ["Ga", 0.2542, 0.9864, 0.0091], ["Al", 0.0086, 0.7582, 0.9911], ["Ga", 0.2967, 0.4627, 0.0031], ["Al", 0.5051, 0.2519, 0.0022], ["Ga", 0.7281, 0.056, 0.998], ["Al", 0.4633, 0.7816, 0.9866], ["Ga", 0.7653, 0.4755, 0.0068], ["O", 0.1747, 0.5456, 0.5647], ["O", 0.4442, 0.5003, 0.5881], ["O", 0.6374, 0.3985, 0.6416], ["O", 0.9144, 0.5628, 0.5755], ["Al", 0.645, 0.1838, 0.523], ["Al", 0.2957, 0.0332, 0.7982], ["Sc", 0.9334, 0.776, 0.8994], ["O", 0.3106, 0.2905, 0.5888], ["Al", 0.2943, 0.3737, 0.7238], ["Sc", 0.3888, 0.9097, 0.5442], ["O", 0.9519, 0.0071, 0.5063], ["Sc", 0.0874, 0.1323, 0.7036], ["O", 0.0029, 0.6863, 0.8524], ["O", 0.8023, 0.6361, 0.909], ["O", 0.2365, 0.8548, 0.6057], ["Sc", 0.4312, 0.3702, 0.544], ["O", 0.2182, 0.1584, 0.8149], ["O", 0.0551, 0.688, 0.6252], ["Sc", 0.0606, 0.0656, 0.8316], ["O", 0.1239, 0.9568, 0.6799], ["O", 0.9427, 0.8699, 0.9621], ["O", 0.4485, 0.5672, 0.7357], ["Sc", 0.5465, 0.0147, 0.6577], ["Al", 0.8523, 0.4887, 0.9093], ["O", 0.1884, 0.7618, 0.5051], ["Sc", 0.0901, 0.8841, 0.7468], ["O", 0.0181, 0.3046, 0.7083], ["Sc", 0.857, 0.0516, 0.7633], ["O", 0.3478, 0.675, 0.8101], ["O", 0.2528, 0.7774, 0.726], ["Al", 0.0335, 0.5002, 0.5473], ["O", 0.6842, 0.1, 0.5692], ["O", 0.5853, 0.9251, 0.9152], ["O", 0.0115, 0.4629, 0.9107], ["O", 0.0556, 0.6759, 0.9483], ["Sc", 0.1631, 0.722, 0.5715], ["O", 0.8955, 0.1048, 0.6979], ["O", 0.9266, 0.4966, 0.6724], ["O", 0.371, 0.9127, 0.4784], ["O", 0.2467, 0.4915, 0.9492], ["Sc", 0.7013, 0.259, 0.6087], ["O", 0.1004, 0.1566, 0.4714], ["Sc", 0.1551, 0.7725, 0.6666], ["O", 0.5204, 0.9242, 0.5991], ["Sc", 0.4212, 0.7676, 0.6252], ["O", 0.1496, 0.1752, 0.6403], ["O", 0.7768, 0.8789, 0.5661], ["O", 0.498, 0.8459, 0.7606], ["O", 0.0152, 0.7503, 0.7074], ["O", 0.3248, 0.8379, 0.8773], ["O", 0.3208, 0.0162, 0.7421], ["O", 0.0311, 0.2413, 0.8579], ["Sc", 0.1899, 0.755, 0.838], ["O", 0.5595, 0.9248, 0.5176], ["O", 0.1849, 0.9206, 0.807], ["Al", 0.0016, 0.5866, 0.8078], ["O", 0.5, 0.7116, 0.9389], ["O", 0.0306, 0.9605, 0.8853], ["Sc", 0.8077, 0.7003, 0.557], ["Al", 0.0734, 0.3178, 0.9037], ["O", 0.966, 0.9909, 0.6031], ["O", 0.2199, 0.3448, 0.8846], ["O", 0.682, 0.1427, 0.6541], ["O", 0.4029, 0.1354, 0.6582], ["O", 0.7857, 0.4133, 0.9541], ["O", 0.051, 0.0575, 0.7601], ["Sc", 0.0149, 0.7407, 0.4874], ["Al", 0.0657, 0.4348, 0.6827], ["O", 0.5546, 0.3144, 0.8998], ["O", 0.551, 0.1356, 0.4843], ["Al", 0.7398, 0.5529, 0.7521], ["O", 0.7092, 0.904, 0.664], ["O", 0.6441, 0.5512, 0.7963], ["O", 0.5643, 0.6748, 0.6496], ["Al", 0.2976, 0.2454, 0.6443], ["Sc", 0.5262, 0.4405, 0.6988], ["O", 0.0252, 0.5614, 0.4943], ["O", 0.4333, 0.8798, 0.6748], ["O", 0.187, 0.4931, 0.7094], ["Sc", 0.6517, 0.7514, 0.9009], ["O", 0.7895, 0.6762, 0.6282], ["Sc", 0.3988, 0.6712, 0.8803], ["Al", 0.3926, 0.149, 0.7151], ["Sc", 0.8882, 0.2919, 0.8217], ["Sc", 0.601, 0.4386, 0.8468], ["O", 0.3622, 0.8989, 0.9751], ["O", 0.578, 0.2927, 0.8136], ["O", 0.0911, 0.167, 0.5639], ["O", 0.4491, 0.0446, 0.8123], ["O", 0.8108, 0.2527, 0.7596], ["O", 0.9061, 0.8733, 0.7636], ["Al", 0.3743, 0.8724, 0.7252], ["O", 0.409, 0.353, 0.9783], ["O", 0.6824, 0.0578, 0.7814], ["O", 0.5321, 0.0781, 0.7248], ["Sc", 0.511, 0.6774, 0.7883], ["Al", 0.243, 0.1902, 0.5506], ["Sc", 0.9889, 0.027, 0.9394], ["O", 0.7859, 0.3874, 0.8706], ["O", 0.592, 0.3055, 0.5537], ["Sc", 0.2757, 0.4934, 0.6172], ["Sc", 0.1462, 0.0138, 0.6108], ["O", 0.2875, 0.0472, 0.5627], ["O", 0.6833, 0.1296, 0.8778], ["Al", 0.9271, 0.6015, 0.6309], ["O", 0.896, 0.1129, 0.82], ["O", 0.9995, 0.3529, 0.5537], ["Sc", 0.179, 0.3327, 0.821], ["O", 0.456, 0.5059, 0.5023], ["Al", 0.9222, 0.9299, 0.554], ["O", 0.3534, 0.3867, 0.6669], ["Al", 0.7188, 0.9956, 0.9017], ["Sc", 0.5203, 0.164, 0.8571], ["Sc", 0.8504, 0.3005, 0.6961], ["O", 0.4632, 0.2967, 0.7303], ["O", 0.5589, 0.713, 0.8516], ["O", 0.6476, 0.6259, 0.5552], ["O", 0.2213, 0.6264, 0.8813], ["O", 0.1211, 0.6646, 0.7854], ["Sc", 0.4079, 0.9521, 0.9126], ["O", 0.0177, 0.2322, 0.9455], ["Sc", 0.8293, 0.0363, 0.6466], ["Al", 0.5477, 0.9907, 0.7721], ["O", 0.7851, 0.2124, 0.5023], ["Al", 0.5152, 0.64, 0.5264], ["O", 0.885, 0.2496, 0.6253], ["O", 0.8808, 0.6053, 0.7715], ["O", 0.8034, 0.0642, 0.9437], ["O", 0.7874, 0.8662, 0.8849], ["Al", 0.0378, 0.2748, 0.6047], ["O", 0.1152, 0.3971, 0.6309], ["O", 0.4175, 0.7338, 0.5553], ["O", 0.995, 0.7898, 0.5485], ["Al", 0.8884, 0.7365, 0.7382], ["O", 0.0148, 0.4301, 0.8125], ["O", 0.624, 0.1796, 0.9771], ["O", 0.2742, 0.4166, 0.7781], ["O", 0.2904, 0.6556, 0.6395], ["Al", 0.134, 0.5672, 0.921], ["O", 0.8325, 0.7424, 0.4936], ["O", 0.744, 0.6899, 0.7179], ["Al", 0.6403, 0.9514, 0.5635], ["Sc", 0.6303, 0.2309, 0.7585], ["O", 0.2981, 0.2703, 0.5066], ["O", 0.6958, 0.424, 0.724], ["Sc", 0.3749, 0.3811, 0.913], ["O", 0.4007, 0.1188, 0.8987], ["O", 0.5906, 0.6584, 0.4734], ["Sc", 0.9679, 0.2207, 0.5132], ["Sc", 0.6058, 0.5441, 0.6093], ["O", 0.9193, 0.3528, 0.4666], ["O", 0.1312, 0.0728, 0.9835], ["Sc", 0.2658, 0.6022, 0.7559], ["Al", 0.6987, 0.7474, 0.6663], ["O", 0.4498, 0.4967, 0.8744], ["Sc", 0.7038, 0.2579, 0.9223], ["O", 0.2507, 0.2257, 0.7129]]}, "structure_after_r2scan": {"lattice_angstrom": [[11.347, 0.0, 0.0], [0.0, 11.347, 0.0], [0.0, 0.0, 31.519]], "sites_fractional": [["Al", 0.0114, 0.0298, 0.4552], ["Ga", 0.2341, 0.2317, 0.4515], ["Al", 0.9828, 0.4778, 0.4484], ["Ga", 0.2677, 0.7945, 0.4554], ["Al", 0.4999, 0.9953, 0.4675], ["Ga", 0.7794, 0.2701, 0.446], ["Al", 0.5089, 0.5341, 0.4502], ["Ga", 0.7219, 0.7327, 0.4492], ["As", 0.1345, 0.381, 0.406], ["As", 0.3759, 0.117, 0.4094], ["As", 0.1125, 0.8795, 0.4098], ["As", 0.3667, 0.641, 0.4073], ["As", 0.6207, 0.3797, 0.4097], ["As", 0.8767, 0.1228, 0.4028], ["As", 0.6207, 0.8861, 0.4098], ["As", 0.8672, 0.6192, 0.4048], ["Al", 0.0052, 0.2534, 0.361], ["Ga", 0.2524, 0.006, 0.3613], ["Al", 0.9956, 0.7478, 0.3613], ["Ga", 0.2532, 0.5056, 0.3607], ["Al", 0.4942, 0.2465, 0.3632], ["Ga", 0.7471, 0.9977, 0.3609], ["Al", 0.5023, 0.7568, 0.3623], ["Ga", 0.7449, 0.4949, 0.3594], ["As", 0.1246, 0.125, 0.315], ["As", 0.3754, 0.375, 0.315], ["As", 0.1246, 0.625, 0.315], ["As", 0.3754, 0.875, 0.315], ["As", 0.6246, 0.125, 0.315], ["As", 0.8754, 0.375, 0.315], ["As", 0.6246, 0.625, 0.315], ["As", 0.8754, 0.875, 0.315], ["Al", 0.0, 0.0, 0.27], ["Ga", 0.25, 0.25, 0.27], ["Al", 0.0, 0.5, 0.27], ["Ga", 0.25, 0.75, 0.27], ["Al", 0.5, 0.0, 0.27], ["Ga", 0.75, 0.25, 0.27], ["Al", 0.5, 0.5, 0.27], ["Ga", 0.75, 0.75, 0.27], ["As", 0.1246, 0.375, 0.225], ["As", 0.3754, 0.125, 0.225], ["As", 0.1246, 0.875, 0.225], ["As", 0.3754, 0.625, 0.225], ["As", 0.6246, 0.375, 0.225], ["As", 0.8754, 0.125, 0.225], ["As", 0.6246, 0.875, 0.225], ["As", 0.8754, 0.625, 0.225], ["Al", 0.0, 0.25, 0.18], ["Ga", 0.25, 0.0, 0.18], ["Al", 0.0, 0.75, 0.18], ["Ga", 0.25, 0.5, 0.18], ["Al", 0.5, 0.25, 0.18], ["Ga", 0.75, 0.0, 0.18], ["Al", 0.5, 0.75, 0.18], ["Ga", 0.75, 0.5, 0.18], ["As", 0.1246, 0.125, 0.135], ["As", 0.3754, 0.375, 0.135], ["As", 0.1246, 0.625, 0.135], ["As", 0.3754, 0.875, 0.135], ["As", 0.6246, 0.125, 0.135], ["As", 0.8754, 0.375, 0.135], ["As", 0.6246, 0.625, 0.135], ["As", 0.8754, 0.875, 0.135], ["Al", 0.0006, 0.9947, 0.0886], ["Ga", 0.2544, 0.2451, 0.0911], ["Al", 0.0043, 0.4956, 0.0874], ["Ga", 0.2559, 0.7398, 0.09], ["Al", 0.5062, 0.9931, 0.0881], ["Ga", 0.7573, 0.2462, 0.0912], ["Al", 0.5001, 0.5058, 0.0901], ["Ga", 0.7476, 0.7528, 0.0854], ["As", 0.1355, 0.3635, 0.042], ["As", 0.3792, 0.1207, 0.0464], ["As", 0.122, 0.8532, 0.0467], ["As", 0.3848, 0.6273, 0.0399], ["As", 0.6229, 0.3705, 0.0495], ["As", 0.8852, 0.1308, 0.0424], ["As", 0.6215, 0.8784, 0.0335], ["As", 0.8816, 0.6242, 0.039], ["Al", 0.0574, 0.203, 0.9974], ["Ga", 0.2524, 0.9827, 0.0086], ["Al", 0.0059, 0.7517, 0.9902], ["Ga", 0.2947, 0.4592, 0.0021], ["Al", 0.5033, 0.2482, 0.002], ["Ga", 0.7255, 0.0517, 0.9973], ["Al", 0.4598, 0.7768, 0.986], ["Ga", 0.7632, 0.471, 0.0061], ["O", 0.1666, 0.5404, 0.5643], ["O", 0.432, 0.4957, 0.5879], ["O", 0.6273, 0.3931, 0.6411], ["O", 0.9067, 0.5601, 0.5754], ["Al", 0.637, 0.1848, 0.5222], ["Al", 0.2895, 0.0252, 0.7977], ["Sc", 0.9289, 0.7701, 0.8989], ["O", 0.3032, 0.2851, 0.5885], ["Al", 0.2867, 0.3666, 0.7228], ["Sc", 0.3812, 0.9073, 0.5432], ["O", 0.9461, 0.0012, 0.505], ["Sc", 0.0804, 0.1254, 0.703], ["O", 0.9977, 0.679, 0.8517], ["O", 0.7972, 0.6297, 0.9084], ["O", 0.2287, 0.8509, 0.6044], ["Sc", 0.4216, 0.3683, 0.5431], ["O", 0.212, 0.1506, 0.814], ["O", 0.0497, 0.6837, 0.6244], ["Sc", 0.055, 0.0579, 0.8315], ["O", 0.1163, 0.9514, 0.6789], ["O", 0.9387, 0.8632, 0.9615], ["O", 0.4407, 0.5573, 0.7345], ["Sc", 0.5386, 0.0087, 0.6572], ["Al", 0.848, 0.4826, 0.9087], ["O", 0.1804, 0.7605, 0.5045], ["Sc", 0.083, 0.8769, 0.7462], ["O", 0.0103, 0.299, 0.7074], ["Sc", 0.8507, 0.0438, 0.7627], ["O", 0.3423, 0.6666, 0.809], ["O", 0.2459, 0.7702, 0.7252], ["Al", 0.0248, 0.4966, 0.5472], ["O", 0.6739, 0.099, 0.568], ["O", 0.5804, 0.9208, 0.9121], ["O", 0.0071, 0.4562, 0.9098], ["O", 0.0527, 0.6708, 0.9468], ["Sc", 0.156, 0.7174, 0.5708], ["O", 0.8881, 0.0992, 0.6974], ["O", 0.9193, 0.4943, 0.672], ["O", 0.3629, 0.9127, 0.4772], ["O", 0.2447, 0.4867, 0.9479], ["Sc", 0.6928, 0.2543, 0.6082], ["O", 0.0949, 0.1536, 0.4707], ["Sc", 0.1493, 0.768, 0.6658], ["O", 0.5127, 0.9218, 0.5979], ["Sc", 0.4154, 0.7631, 0.6238], ["O", 0.142, 0.1703, 0.6396], ["O", 0.7682, 0.8782, 0.5651], ["O", 0.4912, 0.837, 0.7593], ["O", 0.0096, 0.7429, 0.707], ["O", 0.3199, 0.8285, 0.8762], ["O", 0.3142, 0.0081, 0.7416], ["O", 0.0255, 0.2339, 0.8574], ["Sc", 0.1855, 0.7461, 0.8372], ["O", 0.5511, 0.925, 0.5163], ["O", 0.1785, 0.9131, 0.8064], ["Al", 0.9947, 0.5786, 0.8073], ["O", 0.4958, 0.7081, 0.9378], ["O", 0.0255, 0.9542, 0.8852], ["Sc", 0.8002, 0.6979, 0.5576], ["Al", 0.0682, 0.3104, 0.9031], ["O", 0.9575, 0.9887, 0.6022], ["O", 0.2146, 0.3365, 0.8841], ["O", 0.6744, 0.1367, 0.6533], ["O", 0.3951, 0.1285, 0.6577], ["O", 0.7826, 0.4071, 0.9535], ["O", 0.0434, 0.0495, 0.7593], ["Sc", 0.0066, 0.7388, 0.4878], ["Al", 0.0567, 0.4301, 0.6821], ["O", 0.55, 0.3055, 0.8991], ["O", 0.5425, 0.137, 0.4836], ["Al", 0.734, 0.5446, 0.751], ["O", 0.6996, 0.8989, 0.6636], ["O", 0.6382, 0.541, 0.7951], ["O", 0.5586, 0.67, 0.6477], ["Al", 0.291, 0.2388, 0.6438], ["Sc", 0.5199, 0.4305, 0.6982], ["O", 0.018, 0.5592, 0.4944], ["O", 0.4246, 0.8737, 0.6737], ["O", 0.1812, 0.4865, 0.7075], ["Sc", 0.647, 0.7454, 0.8994], ["O", 0.7869, 0.6789, 0.6279], ["Sc", 0.3939, 0.6624, 0.8798], ["Al", 0.3851, 0.1409, 0.7147], ["Sc", 0.8811, 0.2834, 0.8215], ["Sc", 0.5962, 0.4299, 0.8467], ["O", 0.3593, 0.8941, 0.9744], ["O", 0.5715, 0.2838, 0.8135], ["O", 0.0832, 0.1645, 0.5631], ["O", 0.4431, 0.0358, 0.8116], ["O", 0.8032, 0.2441, 0.7597], ["O", 0.8985, 0.8658, 0.7622], ["Al", 0.3674, 0.8647, 0.7243], ["O", 0.4068, 0.3485, 0.9779], ["O", 0.6756, 0.0484, 0.7807], ["O", 0.525, 0.0696, 0.7241], ["Sc", 0.5054, 0.6682, 0.7874], ["Al", 0.2352, 0.187, 0.5501], ["Sc", 0.9854, 0.021, 0.9396], ["O", 0.7808, 0.3813, 0.87], ["O", 0.5846, 0.3064, 0.5533], ["Sc", 0.2655, 0.4886, 0.6176], ["Sc", 0.1385, 0.0091, 0.61], ["O", 0.2791, 0.0441, 0.5619], ["O", 0.6818, 0.1244, 0.8769], ["Al", 0.9208, 0.5993, 0.6307], ["O", 0.8908, 0.1046, 0.8195], ["O", 0.9896, 0.3496, 0.5532], ["Sc", 0.1715, 0.3247, 0.8204], ["O", 0.4524, 0.5044, 0.5013], ["Al", 0.9142, 0.9273, 0.5532], ["O", 0.3475, 0.3792, 0.6664], ["Al", 0.7157, 0.9896, 0.9005], ["Sc", 0.5172, 0.1551, 0.8571], ["Sc", 0.843, 0.2921, 0.696], ["O", 0.4572, 0.287, 0.73], ["O", 0.5535, 0.703, 0.8504], ["O", 0.6403, 0.6215, 0.5548], ["O", 0.2168, 0.6166, 0.8797], ["O", 0.1149, 0.6551, 0.7847], ["Sc", 0.4028, 0.9439, 0.9115], ["O", 0.0127, 0.2258, 0.9449], ["Sc", 0.8211, 0.0303, 0.6461], ["Al", 0.541, 0.9815, 0.7713], ["O", 0.7781, 0.2107, 0.5017], ["Al", 0.5111, 0.6397, 0.5247], ["O", 0.8763, 0.2445, 0.6251], ["O", 0.8744, 0.5975, 0.7707], ["O", 0.7993, 0.0574, 0.9428], ["O", 0.783, 0.8596, 0.884], ["Al", 0.0284, 0.2703, 0.6041], ["O", 0.1055, 0.3917, 0.6303], ["O", 0.4123, 0.7313, 0.5536], ["O", 0.9875, 0.7871, 0.5486], ["Al", 0.8821, 0.7281, 0.7374], ["O", 0.007, 0.4219, 0.8117], ["O", 0.6211, 0.1748, 0.9767], ["O", 0.2653, 0.4084, 0.7769], ["O", 0.2835, 0.6526, 0.6379], ["Al", 0.13, 0.5603, 0.92], ["O", 0.8249, 0.7395, 0.4941], ["O", 0.7368, 0.6825, 0.7171], ["Al", 0.6318, 0.9504, 0.5623], ["Sc", 0.6226, 0.2215, 0.7584], ["O", 0.2897, 0.2685, 0.5063], ["O", 0.6904, 0.4154, 0.7229], ["Sc", 0.3708, 0.3717, 0.9127], ["O", 0.3957, 0.1111, 0.8981], ["O", 0.5865, 0.6566, 0.4722], ["Sc", 0.9613, 0.2191, 0.5123], ["Sc", 0.5932, 0.5364, 0.6077], ["O", 0.9145, 0.3508, 0.4654], ["O", 0.1293, 0.0689, 0.9828], ["Sc", 0.2593, 0.5943, 0.7551], ["Al", 0.6914, 0.7422, 0.6657], ["O", 0.4454, 0.4881, 0.874], ["Sc", 0.7003, 0.2512, 0.9221], ["O", 0.2438, 0.2185, 0.7122]]}, "definitions": "The barrier for holes is the channel's valence edge less the insulator's, and that for electrons is the insulator's conduction edge less the channel's. By our own rule, the glass's valence edge passes over one filled level for every 20 anions, which in oxides usually puts it 0.2 to 0.7 eV under the highest, and with nitrogen can put it further. Its conduction edge passes over up to as many empty levels that are spread over fewer than ten atoms.", "run_times": ["r²SCAN and HSE06 on the channel's crystal in our DFT code (8 atoms): 41 s on 16 vCPUs (AMD EPYC).", "melt, quench and vibrations of the glass with PET-MAD, 6 runs (115 atoms): 2,468 to 2,528 s each on 4 vCPUs (AMD EPYC).", "r²SCAN relaxation of the glass in our DFT code, 6 runs (115 atoms): 87 to 407 s each on 16 vCPUs (AMD EPYC, Intel Xeon).", "levels of the glass in our DFT code, once with HSE06 and twice with dielectric-dependent PBE0, 6 runs (115 atoms): 326 to 812 s each on 16 vCPUs (AMD EPYC, Intel Xeon).", "melt and quench of the insulator on the channel with PET-MAD, 10 runs (245 atoms): 1,006 to 1,972 s each on 16 vCPUs (AMD EPYC).", "r²SCAN relaxation of the stack in our DFT code, 10 runs (245 atoms): 187 to 433 s each on 16 vCPUs (Intel Xeon)."]}